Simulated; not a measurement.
{"formula": "Hf2ON2", "space_group": "P1", "property": "point defect", "of": {"defect": "O vacancy", "site": ["O", "1a", 0.5558, 0.0291, 0.7769]}, "method": {"name": "HSE06 supercell at one k-point, with the atoms held where r²SCAN left them after a search in PBEsol, and corrected for its size", "program": "VASP 6.6.1, with our DFT code for the band gap and the permittivities, and pydefect 0.10.1 for the correction", "known_error": "Seven anion vacancies' levels were 0.5 eV from measured ones on average."}, "notes": ["Charges from +2 to 0 were calculated, in a supercell of 80 atoms whose images lie 10.0 Å apart. There, at one mean-value k-point, away from Γ, VASP relaxed seven defect structures with PBEsol, and then, with r²SCAN, the best at each charge that the defect held. A relaxation stops, often at its first step in the second functional, once it is predicted to gain under 4 meV more in the first or 8 meV in the second, and that gain is counted. One that runs out of steps may have up to 50 meV left. The size correction (after Kumagai and Oba) uses a static permittivity of 24 to 26 by axis. Of three sites it is on the one that is lowest at a charge of +2, by 0.44 and 0.61 eV in PBEsol. Its other charges were started only there, and on another site its levels may differ. Of the eight sites that O has, only three were calculated.", "VASP then ran HSE06 on three of the defect's structures and on the perfect cell, with the atoms held. Those are the states that were stable in r²SCAN or might become so, and the hybrid hasn't tested any other charge. The valence-band top is the perfect cell's highest level, moved by r²SCAN's step from its k-point to the true top, and the gap of 3.2 eV is HSE06's by our DFT code. These values leave out spin–orbit coupling, which hardly changes the ground state's gap.", "The remaining notes are on the crystal's structure and ground state.", "The gap in r²SCAN is typically 20 to 30% too narrow, by our tests."], "caution": "Some of these results are doubtful; see the notes after them.", "values": {"host_band_gap_eV": 3.16, "stable_charges": [2, 1, 0], "further_charges_may_be_stable": true, "transition_levels": [{"charges": "+2/+1", "above_valence_band_eV": 1.69, "below_conduction_band_eV": 1.47}, {"charges": "+1/0", "above_valence_band_eV": 2.14, "below_conduction_band_eV": 1.02}]}, "structure": {"cell": {"a": 8.684, "b": 8.703, "c": 8.708, "alpha": 109.33, "beta": 109.51, "gamma": 109.39}, "sites": [["Hf", "1a", 0, 0, 0], ["Hf", "1a", 0.0101, 0.5, 0.5016], ["Hf", "1a", 0.036, 0.2511, 0.7815], ["Hf", "1a", 0.2265, 0.4716, 0.2614], ["Hf", "1a", 0.2621, 0.2144, 0.4668], ["Hf", "1a", 0.2725, 0.7152, 0.9689], ["Hf", "1a", 0.3003, 0.0375, 0.7523], ["Hf", "1a", 0.4831, 0.7432, 0.7117], ["Hf", "1a", 0.5101, 0.001, 0.4894], ["Hf", "1a", 0.5303, 0.5073, 0.0077], ["Hf", "1a", 0.5488, 0.2533, 0.2856], ["Hf", "1a", 0.7275, 0.9585, 0.2493], ["Hf", "1a", 0.7551, 0.7825, 0.5299], ["Hf", "1a", 0.7696, 0.2968, 0.0369], ["Hf", "1a", 0.7929, 0.5306, 0.7409], ["Hf", "1a", 0.9803, 0.7546, 0.2206], ["O", "1a", 0.0552, 0.9895, 0.766], ["O", "1a", 0.0639, 0.7807, 0.0134], ["O", "1a", 0.2375, 0.7772, 0.7392], ["O", "1a", 0.2675, 0.2704, 0.7287], ["O", "1a", 0.2849, 0.238, 0.2262], ["O", "1a", 0.2885, 0.5127, 0.0482], ["O", "1a", 0.5558, 0.0291, 0.7769], ["O", "1a", 0.7884, 0.2304, 0.2672], ["N", "1a", 0.0089, 0.4627, 0.7349], ["N", "1a", 0.024, 0.5448, 0.2754], ["N", "1a", 0.2409, 0.9575, 0.475], ["N", "1a", 0.2532, 0.4657, 0.5156], ["N", "1a", 0.4645, 0.9669, 0.2257], ["N", "1a", 0.4765, 0.727, 0.45], ["N", "1a", 0.5003, 0.2602, 0.0321], ["N", "1a", 0.5177, 0.7343, 0.9622], ["N", "1a", 0.5436, 0.2743, 0.5446], ["N", "1a", 0.7433, 0.4907, 0.9544], ["N", "1a", 0.7447, 0.7663, 0.7746], ["N", "1a", 0.7518, 0.7271, 0.2706], ["N", "1a", 0.7752, 0.5336, 0.4843], ["N", "1a", 0.7886, 0.047, 0.5361], ["N", "1a", 0.9653, 0.2254, 0.984], ["N", "1a", 0.9786, 0.0157, 0.2351]], "relaxed_in": "r²SCAN", "starting_structure": "a calculated one from the Materials Project"}, "ground_state": {"method": "r²SCAN", "program": "our DFT code", "energy_above_hull_meV_per_atom": 6, "magnetic_order": "none"}, "notes_on_the_results": {"notes": ["As the Fermi level rises through the gap, the defect's charge goes from +2 to +1, then 0. (+2/+1) lies 1.69 eV above the valence-band top and 1.47 eV below the conduction-band bottom. (+1/0) lies 2.14 eV above the valence-band top and 1.02 eV below the conduction-band bottom. No negative state was found to be stable in the gap.", "Counting from the valence-band top, the study from r²SCAN's energies, in the same gap, has (+2/+1) at 1.63 eV; (+1/0) at 2.12 eV.", "At a charge of +2, its 4 nearest Hf (at first 2.17 to 2.31 Å away) move about 0.2 Å outwards. At a charge of +1, with one unpaired electron and 62% of the atoms' spin on four Hf, its 4 nearest Hf (at first 2.17 to 2.31 Å away) move about 0.1 Å outwards. At a charge of 0, its 4 nearest Hf (at first 2.17 to 2.31 Å away) move by under 0.05 Å on average.", "No run was made at a negative charge, since the search stops where PBEsol shows no level of the defect's own for more electrons, so such a state isn't ruled out.", "HSE06 often makes so wide a gap too narrow, by a few tenths of an eV or, in the widest, by over 2 eV, so levels may lie further from one edge or both than is given, and one just inside the true gap may be missed.", "The remaining notes are on the crystal's structure and ground state.", "The crystal lies 6 meV per atom above another structure of this formula, one from the Materials Project in space group P1 too but with its atoms arranged differently."]}, "run_times": {"this_property": ["Our DFT code, r²SCAN single point (40 atoms, 3×3×3 k-mesh): 17 s on 16 vCPUs (AMD EPYC).", "Our DFT code, HSE06 single point with band energies (40 atoms, 3×3×3 k-mesh, bands at 3 k-points): 11 min on 32 vCPUs (Intel Xeon).", "Our DFT code, r²SCAN single point with band energies (40 atoms, 48 k-points, bands at 4 k-points): 1.7 min on 16 vCPUs (Intel Xeon).", "Our DFT code, r²SCAN DFPT Γ-point phonons, permittivity and Born charges with their ground state (40 atoms, 3×3×3 k-mesh, further k-points of its own for the field's response): 9.5 min on 16 vCPUs (AMD EPYC).", "pydefect, finite-size charge corrections, 9 runs: 2 to 3 s each on 4 vCPUs, summing to 20 s.", "Its runs, timed or not, include those on the perfect crystal, and the semilocal search for the defect's structures."]}}